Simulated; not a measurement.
{"material": "amorphous SiO₂/largely crystalline HfO₂ with an oxide layer of 75% La and 25% Rb", "family": "dipole layers between amorphous silica and largely crystalline hafnia", "design": {"dopant": "Rb", "codopant": "La", "share": 75}, "added_cations_1e14_per_cm2": {"La": 5.44, "Rb": 1.81}, "method": "Learned potentials made this structure. NEP89 quenched the two films, and PET-MAD relaxed them, and then, with every mass set to 25 u, melted the middle of the stack at 5000 K, held it at 3200 K for 4.5 ps, cooled it to 1400 K in 9 ps and then to 100 K, and relaxed it. r²SCAN at 500 eV (PAW, Γ point, dipole correction) then relaxed it for up to 12 steps, towards 0.12 eV/Å. Atoms tagged 0 stayed where the potentials put them, and those tagged 2 moved as one body. The undoped stacks' and crystalline oxides' values were calculated beforehand in the DFT code, with the same PAW files. A threshold shift is the vacuum step of a blank, which is the same stack with a layer of HfO₂, less this stack's.", "check_against_measurements": "This method missed its check: for six elements, differences between mean shifts were 0.32 V off, where 0.25 was allowed and predicting no change gives 0.44. That supports a large change's direction, and not its size. The other quantities are unchecked. No measured shift was compared for Rb.", "limits": "There is no silicon channel, gate metal or fixed charge, and the layer was put at the interface by hand. The potentials have no explicit long-range electrostatics. PET-MAD's energies favour large dipoles more than r²SCAN's do, so it probably exaggerates differences between layers. The slab's free faces can set its gap. The melt's height is fixed by an assumed volume for each oxide, which the added thickness mostly repeats.", "note": "This is one small glass. Its step scatters from glass to glass by 0.6 to 1.2 V, depending on the layer, so only the mean of many is a prediction. A state's shares are as the DFT code divides it among the atoms, and another division would give other shares.", "zero_of_the_shifts": "The blank only adds HfO₂ to HfO₂, which should shift nothing, yet its vacuum step lies 0.26 ± 0.05 V from that of the stack with no layer, for an unknown cause. So the zero of these shifts is unsure by about that much, and those from the blank were mostly more negative than the measured ones.", "threshold_shift_of_all_cells_V": {"mean": -1.153, "standard_error": 0.085, "cells": 126, "mean_from_the_stack_with_no_layer": -0.885}, "r2SCAN": {"vacuum_step_hafnia_less_silica_eV": -0.052, "slab_gap_eV": 3.74, "highest_filled_state_shares": {"O": 0.94, "Si": 0.0, "Hf": 0.04, "Rb": 0.0, "La": 0.02}, "lowest_empty_state_shares": {"O": 0.24, "Si": 0.04, "Hf": 0.0, "Rb": 0.01, "La": 0.71}, "threshold_shift_V": -1.238, "largest_force_left_eV_per_angstrom": 0.106, "dopants": {"La": {"effective_coordination_number": 5.05, "oxygen_bond_angstrom": 2.393, "share_of_its_oxygens_on_Si": 0.34, "share_of_its_oxygens_on_Hf": 0.69}, "Rb": {"effective_coordination_number": 6.39, "oxygen_bond_angstrom": 3.016, "share_of_its_oxygens_on_Si": 0.6, "share_of_its_oxygens_on_Hf": 0.53}}, "Si_O_Si_bridges": 42, "oxygens_on_one_Si": 12, "O_O_bonds": 0}, "structure_from_the_learned_potentials": {"cell_angstrom": [10.5, 10.5, 29.0], "elements": "O O O Si O Si Si Si Si O O O Si O O Si O O Si O Si O O Si O Si O Si O Si O O O O O Si O O Si O Si O O O O O O Si O O O O O O O Si O Si Si Si Si O Si O O O O O Si O O O O Hf O Hf Hf O O O O O O O O O Hf Hf O O O Hf O Hf O O O O Hf O Hf O O O Hf O Hf Hf O O O O Hf Hf Hf O Hf Hf O Hf O O O Hf Hf Hf O O O Hf O Hf O O O O O O O O Hf O O O O Rb O O O La La O La Rb O La O O O O La La", "tags": "101001111001011111000011000010001111110101010010000100011110101101010100221221221222211121211122222122112111212212211112111122121221112121111222111111111111111111", "positions_angstrom": [[2.932, 5.082, 9.966], [8.64, 5.703, 7.316], [2.072, 9.723, 8.88], [5.654, 4.928, 6.506], [6.681, 10.021, 8.616], [6.262, 1.102, 8.908], [8.789, 2.927, 12.845], [3.715, 6.281, 10.76], [1.611, 4.814, 9.048], [6.353, 4.644, 7.952], [8.553, 8.902, 7.198], [3.524, 2.442, 11.623], [1.719, 0.686, 8.297], [10.408, 9.299, 11.99], [9.393, 6.352, 18.028], [10.412, 0.31, 12.672], [5.263, 0.844, 10.232], [1.297, 1.082, 12.336], [2.967, 1.622, 5.728], [2.766, 3.223, 5.417], [8.082, 9.222, 8.695], [2.188, 3.916, 7.786], [10.142, 0.011, 14.25], [2.483, 1.283, 11.218], [8.873, 7.211, 5.169], [7.969, 4.474, 8.163], [9.904, 9.843, 5.157], [2.728, 4.519, 6.37], [9.346, 4.258, 12.05], [0.227, 0.651, 5.698], [0.451, 7.987, 6.538], [4.494, 1.259, 5.234], [7.202, 1.89, 16.246], [7.239, 7.809, 9.163], [8.344, 4.763, 9.713], [3.041, 8.468, 8.99], [1.769, 1.508, 9.727], [8.013, 8.187, 12.232], [8.563, 2.838, 5.775], [3.307, 10.341, 11.421], [8.208, 5.837, 5.745], [7.065, 2.31, 9.578], [2.876, 1.287, 7.322], [5.575, 10.469, 12.934], [8.455, 3.114, 7.389], [5.592, 3.574, 5.641], [9.362, 2.938, 14.341], [9.53, 8.482, 5.984], [0.432, 0.506, 7.313], [6.58, 5.996, 5.698], [1.726, 0.815, 5.036], [2.841, 7.638, 10.389], [4.114, 5.325, 6.632], [0.811, 6.047, 8.324], [7.326, 1.817, 5.36], [9.274, 8.305, 11.273], [5.52, 8.769, 11.108], [4.94, 10.279, 11.46], [5.728, 7.932, 9.681], [1.43, 6.865, 7.072], [6.792, 3.443, 16.482], [1.761, 5.754, 5.921], [9.621, 5.097, 10.689], [0.438, 4.346, 10.064], [8.563, 4.352, 5.089], [5.182, 6.424, 9.982], [5.712, 1.647, 7.473], [4.622, 8.726, 8.788], [5.797, 2.002, 5.902], [9.159, 9.263, 9.879], [2.737, 7.598, 7.703], [9.898, 2.016, 5.394], [8.153, 3.111, 22.151], [9.627, 10.11, 23.536], [3.998, 10.43, 18.11], [9.629, 3.11, 23.536], [1.79, 8.36, 22.432], [3.916, 3.099, 18.288], [0.423, 4.858, 23.903], [2.903, 6.61, 22.148], [9.563, 8.514, 19.416], [5.624, 6.612, 21.954], [8.482, 1.361, 23.964], [3.231, 4.86, 23.962], [8.151, 6.613, 22.152], [7.159, 2.89, 12.723], [5.339, 3.148, 19.871], [2.7, 4.798, 18.686], [0.422, 8.361, 23.906], [4.464, 7.064, 15.002], [5.623, 10.11, 21.955], [5.394, 10.049, 19.769], [6.718, 6.466, 18.264], [0.12, 6.679, 19.737], [0.376, 3.109, 21.948], [5.671, 1.36, 23.911], [2.905, 3.11, 22.147], [8.482, 8.362, 23.964], [4.377, 3.109, 23.538], [6.813, 1.512, 20.17], [7.04, 1.361, 22.44], [3.23, 1.361, 23.961], [1.511, 4.787, 20.337], [1.628, 9.003, 15.878], [7.042, 4.861, 22.438], [4.309, 8.306, 19.628], [5.46, 6.663, 19.82], [0.237, 10.034, 19.888], [0.374, 10.109, 21.949], [6.796, 4.8, 20.29], [0.374, 6.611, 21.949], [8.483, 4.863, 23.963], [0.492, 0.047, 16.188], [7.038, 8.362, 22.441], [1.792, 4.858, 22.432], [4.249, 1.371, 20.172], [4.213, 5.462, 16.03], [2.826, 1.429, 18.72], [4.134, 6.171, 17.859], [4.374, 10.11, 23.539], [1.472, 8.384, 20.284], [4.234, 4.92, 20.074], [1.517, 1.395, 20.324], [8.088, 4.939, 18.601], [1.791, 1.361, 22.432], [9.627, 6.611, 23.535], [6.773, 10.203, 18.296], [5.672, 4.86, 23.908], [2.395, 4.785, 16.183], [4.375, 6.609, 23.538], [5.626, 3.109, 21.954], [7.948, 1.366, 18.382], [9.517, 4.874, 20.088], [1.516, 6.446, 18.351], [3.229, 8.36, 23.96], [6.71, 8.352, 20.328], [0.422, 1.361, 23.903], [9.475, 1.164, 19.743], [1.308, 1.78, 15.973], [9.122, 0.101, 17.01], [0.044, 3.081, 19.867], [2.902, 10.11, 22.148], [8.151, 10.111, 22.151], [5.67, 8.36, 23.913], [4.076, 6.043, 12.277], [1.848, 7.518, 13.55], [9.201, 1.365, 12.266], [1.365, 3.167, 18.344], [9.811, 6.73, 10.953], [6.021, 7.891, 13.488], [2.792, 8.382, 17.8], [7.192, 8.879, 15.185], [7.996, 8.301, 17.594], [3.725, 1.712, 14.67], [5.47, 3.917, 15.694], [0.108, 3.716, 16.212], [7.959, 4.547, 16.451], [6.599, 3.26, 18.166], [9.226, 3.121, 18.203], [1.284, 10.421, 18.18], [7.724, 0.424, 14.542], [5.644, 3.324, 11.095]]}, "structure_after_r2SCAN": {"cell_angstrom": [10.5, 10.5, 29.0], "elements": "O O O Si O Si Si Si Si O O O Si O O Si O O Si O Si O O Si O Si O Si O Si O O O O O Si O O Si O Si O O O O O O Si O O O O O O O Si O Si Si Si Si O Si O O O O O Si O O O O Hf O Hf Hf O O O O O O O O O Hf Hf O O O Hf O Hf O O O O Hf O Hf O O O Hf O Hf Hf O O O O Hf Hf Hf O Hf Hf O Hf O O O Hf Hf Hf O O O Hf O Hf O O O O O O O O Hf O O O O Rb O O O La La O La Rb O La O O O O La La", "tags": "101001111001011111000011000010001111110101010010000100011110101101010100221221221222211121211122222122112111212212211112111122121221112121111222111111111111111111", "positions_angstrom": [[2.985, 5.083, 9.871], [8.64, 5.703, 7.316], [2.084, 9.725, 8.877], [5.654, 4.928, 6.506], [6.681, 10.021, 8.616], [6.222, 1.109, 8.912], [8.705, 3.073, 12.64], [3.77, 6.254, 10.693], [1.619, 4.818, 9.04], [6.353, 4.644, 7.952], [8.553, 8.902, 7.198], [3.415, 2.475, 11.586], [1.719, 0.686, 8.297], [10.359, 9.467, 11.87], [8.8, 6.95, 17.599], [10.23, 0.5, 12.472], [5.077, 0.832, 10.072], [1.198, 1.174, 12.322], [2.967, 1.622, 5.728], [2.766, 3.223, 5.417], [8.082, 9.222, 8.695], [2.188, 3.916, 7.786], [9.723, 0.262, 13.98], [2.384, 1.314, 11.206], [8.873, 7.211, 5.169], [7.969, 4.474, 8.163], [9.904, 9.843, 5.157], [2.728, 4.519, 6.37], [9.323, 4.476, 12.052], [0.227, 0.651, 5.698], [0.451, 7.987, 6.538], [4.494, 1.259, 5.234], [6.665, 2.434, 15.784], [7.258, 7.831, 9.19], [8.4, 4.795, 9.683], [3.053, 8.471, 8.983], [1.687, 1.519, 9.706], [8.017, 8.228, 12.081], [8.563, 2.838, 5.775], [3.196, 10.364, 11.404], [8.208, 5.837, 5.745], [6.988, 2.314, 9.614], [2.876, 1.287, 7.322], [5.513, 10.709, 12.77], [8.455, 3.114, 7.389], [5.592, 3.574, 5.641], [9.177, 2.957, 14.168], [9.53, 8.482, 5.984], [0.432, 0.506, 7.313], [6.58, 5.996, 5.698], [1.726, 0.815, 5.036], [2.878, 7.622, 10.387], [4.114, 5.325, 6.632], [0.811, 6.047, 8.324], [7.326, 1.817, 5.36], [9.301, 8.387, 11.18], [5.456, 8.833, 11.078], [4.835, 10.352, 11.372], [5.73, 7.996, 9.658], [1.43, 6.865, 7.072], [6.254, 3.986, 15.984], [1.761, 5.754, 5.921], [9.657, 5.21, 10.646], [0.477, 4.395, 10.105], [8.563, 4.352, 5.089], [5.201, 6.477, 9.893], [5.712, 1.647, 7.473], [4.621, 8.75, 8.737], [5.797, 2.002, 5.902], [9.222, 9.319, 9.784], [2.737, 7.598, 7.703], [9.898, 2.016, 5.394], [7.559, 3.722, 21.675], [9.033, 10.721, 23.06], [3.421, 11.057, 17.609], [9.034, 3.721, 23.06], [1.195, 8.971, 21.957], [3.323, 3.751, 17.788], [-0.172, 5.469, 23.428], [2.308, 7.221, 21.672], [8.981, 9.075, 19.09], [5.029, 7.223, 21.478], [7.887, 1.972, 23.488], [2.636, 5.471, 23.486], [7.557, 7.224, 21.676], [7.081, 3.068, 12.563], [4.756, 3.744, 19.386], [2.134, 5.424, 18.317], [-0.172, 8.972, 23.43], [4.148, 7.472, 14.599], [5.028, 10.721, 21.479], [4.788, 10.709, 19.274], [6.104, 7.003, 17.758], [-0.463, 7.244, 19.298], [-0.218, 3.72, 21.472], [5.077, 1.971, 23.435], [2.311, 3.721, 21.672], [7.888, 8.973, 23.489], [3.782, 3.72, 23.062], [6.227, 2.13, 19.694], [6.446, 1.972, 21.964], [2.635, 1.972, 23.485], [0.9, 5.434, 19.9], [1.353, 9.709, 15.44], [6.447, 5.472, 21.962], [3.76, 8.925, 19.183], [4.891, 7.251, 19.352], [-0.362, 10.616, 19.461], [-0.221, 10.72, 21.473], [6.212, 5.404, 19.802], [-0.22, 7.222, 21.473], [7.889, 5.474, 23.488], [0.098, 0.624, 15.833], [6.444, 8.972, 21.965], [1.198, 5.469, 21.957], [3.646, 2.003, 19.641], [3.667, 5.916, 15.61], [2.198, 2.049, 18.154], [3.532, 6.736, 17.41], [3.779, 10.721, 23.063], [0.909, 8.966, 19.813], [3.649, 5.518, 19.669], [0.938, 2.014, 19.82], [7.509, 5.52, 18.116], [1.196, 1.972, 21.956], [9.033, 7.222, 23.06], [6.156, 10.866, 17.798], [5.077, 5.47, 23.432], [1.794, 5.429, 15.555], [3.78, 7.22, 23.062], [5.032, 3.72, 21.478], [7.398, 1.967, 17.916], [8.906, 5.451, 19.633], [0.904, 7.0, 17.872], [2.635, 8.971, 23.484], [6.156, 8.943, 19.801], [-0.172, 1.972, 23.428], [8.895, 1.762, 19.3], [1.121, 2.274, 15.897], [8.636, 0.696, 16.615], [-0.565, 3.668, 19.42], [2.307, 10.721, 21.673], [7.556, 10.722, 21.676], [5.076, 8.971, 23.437], [4.208, 5.792, 12.133], [1.819, 8.041, 13.248], [9.163, 1.624, 11.897], [0.773, 3.852, 17.923], [9.89, 6.837, 10.858], [6.086, 7.875, 13.417], [2.227, 8.935, 17.444], [6.935, 9.169, 14.963], [7.399, 8.894, 17.352], [3.55, 1.726, 14.669], [4.91, 4.388, 15.193], [-0.283, 4.273, 15.81], [7.398, 5.114, 15.893], [6.029, 3.859, 17.661], [8.651, 3.718, 17.735], [0.724, 10.907, 17.794], [7.372, 0.811, 14.307], [5.437, 3.429, 11.055]]}, "run_times": ["melt and quench of 2 cells with the learned potential PET-MAD, 64 runs (162 atoms): 1,971 to 5,144 s each on 4 vCPUs (AMD EPYC, Intel Xeon).", "r²SCAN relaxation, 126 runs (162 atoms): 99 to 1,410 s each on 16 vCPUs (AMD EPYC, Intel Xeon).", "HSE06 single point, 4 runs (162 atoms): 381 to 1,614 s each on 16 vCPUs (AMD EPYC, Intel Xeon)."]}